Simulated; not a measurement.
{"material": "Al₀.₄₃₇₅Ga₀.₅₆₂₅N/Al₀.₇₅Ga₀.₂₅N on GaN(0001)", "family": "junctions of wurtzite nitrides and oxides", "design": {"substrate": "GaN", "face": "0001", "first": "Al0.4375Ga0.5625N", "second": "Al0.75Ga0.25N"}, "junction": "Al₀.₄₃₇₅Ga₀.₅₆₂₅N/Al₀.₇₅Ga₀.₂₅N on GaN(0001)", "substrate": "GaN", "face": "0001", "method": "VASP. Each layer is strained to the substrate's lattice and relaxed in r²SCAN+rVV10. Its band edges are HSE06's, plus the shift that spin–orbit coupling gives the valence edge in r²SCAN. A superlattice of the two, relaxed in r²SCAN, lines them up. An alloy's conduction edge is the centre of its lowest unfolded valley.", "check_against_measurements": {"summary": "Against ten measured wurtzite junctions, all with GaN or ZnO as one side, changes in the barrier for holes were worse than predicting none. That comes from ScAlN on GaN, which missed a second-hand value (Jin et al., 2020, as quoted by Lonergan et al., 2026) by 0.79 eV. Our DFT code gives the same barrier within 0.01, and the cause is unchecked. Scandium was left out of these rules after that was seen. The other nine missed by 0.07 on average, where their measured barriers average only 0.11 and none is over 0.25, so they miss the bar too. Of four barriers for electrons, two came out at about half the measured value, and one at over twice it. Larger barriers are unchecked, and the gaps weren't scored.", "properties": {"barrier for electrons": {"bar": "missed, with only four measured junctions against the six needed, which were 0.18 eV off on barriers that average 0.33", "least_change_taken_as_resolved": "0.35 eV"}, "barrier for holes": {"bar": "missed, with an error in a change of 0.25 eV, or 0.09 without one junction with scandium, where predicting no change has 0.17 and the bar is half of that", "least_change_taken_as_resolved": "0.35 eV"}}, "failed": {"barrier for holes, counting one junction with scandium, which was then left out of the family": "an error in a change of 0.25 eV, against a bar of 0.09 and 0.17 for predicting no change"}}, "limits": "The atoms are at rest and the interfaces abrupt. Each layer is taken as coherent and uniform, whether or not it could be grown so. This method's gaps are mostly too small, by up to about 0.3 eV in cubic III–V compounds, 0.5 in cubic II–VI ones and 0.9 in ZnO, so it can close a narrow gap that is really open. On this polar face the layers' polarisation gives them fields. The barriers are the steps at the interfaces, without those. An alloy's small cell can split its top valence bands without any strain, which lifts its valence edge. The small cell also mixes the valleys, so the conduction edge can lie 0.3 eV above the cell's lowest level, and is then uncertain by about 0.1. The line-up is the mean over two cuts of the alloy's cell, of which the first is shown.", "definition": "A barrier is the step in energy that a carrier meets in passing from the first layer into the second, as the mean of the superlattice's two interfaces. For electrons it is the second layer's conduction edge less the first's, and for holes the first layer's valence edge less the second's.", "barriers_eV": {"HSE06": {"electrons": 0.401, "holes": 0.142}, "HSE06 with spin–orbit coupling": {"electrons": 0.401, "holes": 0.141}}, "alignment_as_calculated": "of type I, with both carriers in the first layer, though its smaller barrier is near enough to zero for the method's error to change the type", "fields_along_0001_in_the_superlattices_layers_MV_per_cm": [-2.2, 1.6], "first_layer": {"material": "Al0.4375Ga0.5625N", "cell": "one special quasirandom structure of 32 atoms", "unstrained_a_by_Vegards_law_A": 3.147, "mean_strain_in_plane_percent": 1.11, "strain_along_growth_axis_percent": -0.41, "mean_tensile_stress_in_plane_GPa": 5.3, "mean_bond_lengths_A": {"Al–N": 1.905, "Ga–N": 1.956}, "band_gap_eV": {"HSE06": 4.002, "HSE06 with spin–orbit coupling": 4.003}, "HSE06_valleys_above_conduction_edge_eV": {"Γ": [0.0], "U": [1.68, 1.68, 1.68], "M": [2.38, 2.34, 2.36], "K": [2.34]}, "r2SCAN_splitting_of_top_two_valence_bands_by_strain_and_the_cells_low_symmetry_eV": 0.102, "structure_before_relaxing": {"cell_A": [[6.364, 0.0, 0.0], [-3.182, 5.511, 0.0], [0.0, 0.0, 10.111]], "symbols": ["Al", "N", "Al", "N", "Ga", "N", "Ga", "N", "Al", "N", "Al", "N", "Ga", "N", "Ga", "N", "Ga", "N", "Ga", "N", "Al", "N", "Ga", "N", "Ga", "N", "Al", "N", "Ga", "N", "Al", "N"], "positions_A": [[0.0, 1.837, 1.264], [0.0, 1.837, 3.16], [1.591, 0.919, 3.792], [1.591, 0.919, 0.632], [0.0, 1.837, 6.319], [0.0, 1.837, 8.215], [1.591, 0.919, 8.847], [1.591, 0.919, 5.687], [-1.591, 4.593, 1.264], [-1.591, 4.593, 3.16], [0.0, 3.674, 3.792], [0.0, 3.674, 0.632], [-1.591, 4.593, 6.319], [-1.591, 4.593, 8.215], [0.0, 3.674, 8.847], [0.0, 3.674, 5.687], [3.182, 1.837, 1.264], [3.182, 1.837, 3.16], [4.773, 0.919, 3.792], [4.773, 0.919, 0.632], [3.182, 1.837, 6.319], [3.182, 1.837, 8.215], [4.773, 0.919, 8.847], [4.773, 0.919, 5.687], [1.591, 4.593, 1.264], [1.591, 4.593, 3.16], [3.182, 3.674, 3.792], [3.182, 3.674, 0.632], [1.591, 4.593, 6.319], [1.591, 4.593, 8.215], [3.182, 3.674, 8.847], [3.182, 3.674, 5.687]]}, "structure_after_relaxing": {"cell_A": [[6.364, 0.0, 0.0], [-3.182, 5.511, 0.0], [0.0, 0.0, 10.137]], "symbols": ["Al", "N", "Al", "N", "Ga", "N", "Ga", "N", "Al", "N", "Al", "N", "Ga", "N", "Ga", "N", "Ga", "N", "Ga", "N", "Al", "N", "Ga", "N", "Ga", "N", "Al", "N", "Ga", "N", "Al", "N"], "positions_A": [[0.004, 1.837, 1.272], [0.036, 1.854, 3.171], [1.59, 0.916, 3.771], [1.558, 0.897, 0.693], [0.008, 1.84, 6.3], [0.004, 1.841, 8.246], [1.594, 0.918, 8.867], [1.627, 0.935, 5.672], [-1.596, 4.592, 1.271], [-1.597, 4.593, 3.182], [-0.005, 3.673, 3.758], [-0.037, 3.655, 0.704], [-1.592, 4.592, 6.301], [-1.624, 4.574, 8.258], [-0.006, 3.675, 8.879], [-0.002, 3.676, 5.651], [3.18, 1.845, 1.264], [3.147, 1.861, 3.213], [4.774, 0.922, 3.787], [4.807, 0.941, 0.676], [3.174, 1.842, 6.308], [3.175, 1.878, 8.216], [4.767, 0.924, 8.853], [4.738, 0.937, 5.739], [1.601, 4.588, 1.263], [1.597, 4.553, 3.218], [3.188, 3.675, 3.786], [3.222, 3.694, 0.616], [1.592, 4.583, 6.311], [1.621, 4.569, 8.273], [3.185, 3.67, 8.855], [3.184, 3.634, 5.678]]}}, "second_layer": {"material": "Al0.75Ga0.25N", "cell": "one special quasirandom structure of 32 atoms", "unstrained_a_by_Vegards_law_A": 3.122, "mean_strain_in_plane_percent": 1.92, "strain_along_growth_axis_percent": -0.91, "mean_tensile_stress_in_plane_GPa": 8.8, "mean_bond_lengths_A": {"Al–N": 1.91, "Ga–N": 1.961}, "band_gap_eV": {"HSE06": 4.545, "HSE06 with spin–orbit coupling": 4.544}, "HSE06_valleys_above_conduction_edge_eV": {"Γ": [0.0], "U": [1.35, 1.35, 1.35], "K": [1.8], "M": [1.9, 1.92, 1.9]}, "r2SCAN_splitting_of_top_two_valence_bands_by_strain_and_the_cells_low_symmetry_eV": 0.31, "structure_before_relaxing": {"cell_A": [[6.364, 0.0, 0.0], [-3.182, 5.511, 0.0], [0.0, 0.0, 9.932]], "symbols": ["Al", "N", "Al", "N", "Al", "N", "Ga", "N", "Al", "N", "Ga", "N", "Al", "N", "Al", "N", "Al", "N", "Al", "N", "Al", "N", "Ga", "N", "Al", "N", "Al", "N", "Ga", "N", "Al", "N"], "positions_A": [[0.0, 1.837, 1.241], [0.0, 1.837, 3.104], [1.591, 0.919, 3.724], [1.591, 0.919, 0.621], [0.0, 1.837, 6.207], [0.0, 1.837, 8.07], [1.591, 0.919, 8.69], [1.591, 0.919, 5.587], [-1.591, 4.593, 1.241], [-1.591, 4.593, 3.104], [0.0, 3.674, 3.724], [0.0, 3.674, 0.621], [-1.591, 4.593, 6.207], [-1.591, 4.593, 8.07], [0.0, 3.674, 8.69], [0.0, 3.674, 5.587], [3.182, 1.837, 1.241], [3.182, 1.837, 3.104], [4.773, 0.919, 3.724], [4.773, 0.919, 0.621], [3.182, 1.837, 6.207], [3.182, 1.837, 8.07], [4.773, 0.919, 8.69], [4.773, 0.919, 5.587], [1.591, 4.593, 1.241], [1.591, 4.593, 3.104], [3.182, 3.674, 3.724], [3.182, 3.674, 0.621], [1.591, 4.593, 6.207], [1.591, 4.593, 8.07], [3.182, 3.674, 8.69], [3.182, 3.674, 5.587]]}, "structure_after_relaxing": {"cell_A": [[6.364, 0.0, 0.0], [-3.182, 5.511, 0.0], [0.0, 0.0, 9.955]], "symbols": ["Al", "N", "Al", "N", "Al", "N", "Ga", "N", "Al", "N", "Ga", "N", "Al", "N", "Al", "N", "Al", "N", "Al", "N", "Al", "N", "Ga", "N", "Al", "N", "Al", "N", "Ga", "N", "Al", "N"], "positions_A": [[0.001, 1.839, 1.231], [0.003, 1.797, 3.124], [1.591, 0.916, 3.706], [1.594, 0.921, 0.696], [0.0, 1.833, 6.184], [-0.001, 1.875, 8.082], [1.593, 0.921, 8.687], [1.591, 0.914, 5.62], [-1.593, 4.59, 1.22], [-1.627, 4.614, 3.115], [-0.002, 3.675, 3.7], [-0.003, 3.672, 0.652], [-1.596, 4.593, 6.197], [-1.594, 4.553, 8.104], [-0.006, 3.672, 8.695], [-0.035, 3.657, 5.651], [3.18, 1.842, 1.242], [3.179, 1.838, 3.145], [4.773, 0.919, 3.694], [4.77, 0.923, 0.706], [3.183, 1.839, 6.17], [3.182, 1.88, 8.071], [4.77, 0.928, 8.699], [4.774, 0.955, 5.598], [1.593, 4.588, 1.216], [1.626, 4.609, 3.118], [3.184, 3.674, 3.698], [3.185, 3.668, 0.65], [1.598, 4.593, 6.197], [1.593, 4.555, 8.16], [3.187, 3.671, 8.699], [3.219, 3.657, 5.595]]}}, "superlattice_before_relaxing": {"cell_A": [[6.364, 0.0, 0.0], [-3.182, 5.511, 0.0], [0.0, 0.0, 30.137]], "symbols": ["Al", "N", "Al", "N", "Ga", "N", "Ga", "N", "Al", "N", "Al", "N", "Ga", "N", "Ga", "N", "Ga", "N", "Ga", "N", "Al", "N", "Ga", "N", "Ga", "N", "Al", "N", "Ga", "N", "Al", "N", "Al", "N", "Al", "N", "Al", "N", "Al", "N", "Ga", "N", "Ga", "N", "Ga", "N", "Al", "N", "Al", "N", "Al", "N", "Al", "N", "Ga", "N", "Al", "N", "Ga", "N", "Al", "N", "Al", "N", "Al", "N", "Al", "N", "Al", "N", "Ga", "N", "Al", "N", "Al", "N", "Ga", "N", "Al", "N", "Al", "N", "Al", "N", "Al", "N", "Ga", "N", "Al", "N", "Al", "N", "Al", "N", "Al", "N"], "positions_A": [[0.004, 1.837, 1.272], [0.036, 1.854, 3.171], [1.59, 0.916, 3.771], [1.558, 0.897, 0.693], [0.008, 1.84, 6.3], [0.004, 1.841, 8.246], [1.594, 0.918, 8.867], [1.627, 0.935, 5.672], [-1.596, 4.592, 1.271], [-1.597, 4.593, 3.182], [-0.005, 3.673, 3.758], [-0.037, 3.655, 0.704], [-1.592, 4.592, 6.301], [-1.624, 4.574, 8.258], [-0.006, 3.675, 8.879], [-0.002, 3.676, 5.651], [3.18, 1.845, 1.264], [3.147, 1.861, 3.213], [4.774, 0.922, 3.787], [4.807, 0.941, 0.676], [3.174, 1.842, 6.308], [3.175, 1.878, 8.216], [4.767, 0.924, 8.853], [4.738, 0.937, 5.739], [1.601, 4.588, 1.263], [1.597, 4.553, 3.218], [3.188, 3.675, 3.786], [3.222, 3.694, 0.616], [1.592, 4.583, 6.311], [1.621, 4.569, 8.273], [3.185, 3.67, 8.855], [3.184, 3.634, 5.678], [0.004, 1.837, 11.409], [0.036, 1.854, 13.307], [1.59, 0.916, 13.907], [1.558, 0.897, 10.829], [-1.596, 4.592, 11.408], [-1.597, 4.593, 13.318], [-0.005, 3.673, 13.894], [-0.037, 3.655, 10.84], [3.18, 1.845, 11.401], [3.147, 1.861, 13.349], [4.774, 0.922, 13.923], [4.807, 0.941, 10.812], [1.601, 4.588, 11.399], [1.597, 4.553, 13.354], [3.188, 3.675, 13.922], [3.222, 3.694, 10.752], [0.001, 1.839, 16.436], [0.003, 1.797, 18.329], [1.591, 0.916, 18.911], [1.594, 0.921, 15.901], [0.0, 1.833, 21.389], [-0.001, 1.875, 23.286], [1.593, 0.921, 23.892], [1.591, 0.914, 20.824], [-1.593, 4.59, 16.425], [-1.627, 4.614, 18.32], [-0.002, 3.675, 18.905], [-0.003, 3.672, 15.857], [-1.596, 4.593, 21.401], [-1.594, 4.553, 23.309], [-0.006, 3.672, 23.9], [-0.035, 3.657, 20.856], [3.18, 1.842, 16.447], [3.179, 1.838, 18.35], [4.773, 0.919, 18.899], [4.77, 0.923, 15.911], [3.183, 1.839, 21.375], [3.182, 1.88, 23.275], [4.77, 0.928, 23.904], [4.774, 0.955, 20.803], [1.593, 4.588, 16.421], [1.626, 4.609, 18.322], [3.184, 3.674, 18.903], [3.185, 3.668, 15.855], [1.598, 4.593, 21.402], [1.593, 4.555, 23.364], [3.187, 3.671, 23.904], [3.219, 3.657, 20.8], [0.001, 1.839, 26.39], [0.003, 1.797, 28.284], [1.591, 0.916, 28.866], [1.594, 0.921, 25.855], [-1.593, 4.59, 26.379], [-1.627, 4.614, 28.275], [-0.002, 3.675, 28.86], [-0.003, 3.672, 25.812], [3.18, 1.842, 26.401], [3.179, 1.838, 28.304], [4.773, 0.919, 28.854], [4.77, 0.923, 25.865], [1.593, 4.588, 26.375], [1.626, 4.609, 28.277], [3.184, 3.674, 28.858], [3.185, 3.668, 25.809]]}, "superlattice_after_relaxing": {"cell_A": [[6.364, 0.0, 0.0], [-3.182, 5.511, 0.0], [0.0, 0.0, 30.137]], "symbols": ["Al", "N", "Al", "N", "Ga", "N", "Ga", "N", "Al", "N", "Al", "N", "Ga", "N", "Ga", "N", "Ga", "N", "Ga", "N", "Al", "N", "Ga", "N", "Ga", "N", "Al", "N", "Ga", "N", "Al", "N", "Al", "N", "Al", "N", "Al", "N", "Al", "N", "Ga", "N", "Ga", "N", "Ga", "N", "Al", "N", "Al", "N", "Al", "N", "Al", "N", "Ga", "N", "Al", "N", "Ga", "N", "Al", "N", "Al", "N", "Al", "N", "Al", "N", "Al", "N", "Ga", "N", "Al", "N", "Al", "N", "Ga", "N", "Al", "N", "Al", "N", "Al", "N", "Al", "N", "Ga", "N", "Al", "N", "Al", "N", "Al", "N", "Al", "N"], "positions_A": [[0.004, 1.83, 1.255], [0.035, 1.85, 3.164], [1.59, 0.916, 3.765], [1.554, 0.894, 0.648], [0.008, 1.84, 6.3], [0.004, 1.84, 8.255], [1.594, 0.917, 8.872], [1.627, 0.936, 5.674], [-1.597, 4.598, 1.265], [-1.597, 4.595, 3.18], [-0.006, 3.671, 3.75], [-0.037, 3.655, 0.714], [-1.593, 4.592, 6.297], [-1.625, 4.574, 8.265], [-0.006, 3.676, 8.882], [-0.003, 3.674, 5.651], [3.179, 1.837, 1.24], [3.147, 1.857, 3.201], [4.773, 0.923, 3.783], [4.809, 0.937, 0.635], [3.173, 1.842, 6.309], [3.175, 1.879, 8.226], [4.767, 0.923, 8.861], [4.737, 0.938, 5.743], [1.599, 4.594, 1.261], [1.596, 4.555, 3.22], [3.188, 3.673, 3.774], [3.22, 3.697, 0.63], [1.592, 4.582, 6.306], [1.622, 4.568, 8.281], [3.185, 3.67, 8.862], [3.184, 3.632, 5.675], [0.005, 1.84, 11.421], [0.038, 1.859, 13.326], [1.588, 0.916, 13.923], [1.558, 0.897, 10.847], [-1.594, 4.591, 11.421], [-1.594, 4.591, 13.341], [-0.004, 3.672, 13.927], [-0.037, 3.656, 10.853], [3.18, 1.846, 11.419], [3.148, 1.862, 13.378], [4.779, 0.923, 13.941], [4.807, 0.941, 10.831], [1.599, 4.587, 11.414], [1.596, 4.551, 13.378], [3.189, 3.677, 13.944], [3.223, 3.694, 10.769], [0.008, 1.837, 16.415], [0.006, 1.797, 18.309], [1.592, 0.917, 18.902], [1.591, 0.918, 15.828], [0.001, 1.833, 21.386], [-0.001, 1.876, 23.283], [1.593, 0.921, 23.896], [1.591, 0.915, 20.814], [-1.592, 4.597, 16.404], [-1.626, 4.617, 18.3], [-0.003, 3.675, 18.897], [-0.002, 3.673, 15.837], [-1.597, 4.593, 21.397], [-1.595, 4.553, 23.304], [-0.006, 3.672, 23.903], [-0.035, 3.657, 20.848], [3.174, 1.838, 16.418], [3.177, 1.837, 18.324], [4.773, 0.921, 18.885], [4.774, 0.921, 15.896], [3.183, 1.84, 21.372], [3.182, 1.88, 23.272], [4.77, 0.928, 23.91], [4.774, 0.957, 20.79], [1.593, 4.588, 16.414], [1.626, 4.61, 18.311], [3.186, 3.674, 18.888], [3.185, 3.674, 15.841], [1.599, 4.593, 21.399], [1.593, 4.554, 23.362], [3.187, 3.671, 23.907], [3.22, 3.657, 20.786], [0.001, 1.841, 26.401], [0.002, 1.8, 28.293], [1.587, 0.914, 28.877], [1.593, 0.921, 25.86], [-1.593, 4.589, 26.388], [-1.625, 4.611, 28.281], [-0.005, 3.674, 28.89], [-0.003, 3.672, 25.813], [3.18, 1.842, 26.414], [3.179, 1.837, 28.319], [4.775, 0.918, 28.87], [4.77, 0.923, 25.871], [1.591, 4.587, 26.388], [1.623, 4.608, 28.29], [3.185, 3.677, 28.873], [3.184, 3.668, 25.813]]}, "run_times": ["r²SCAN+rVV10 relaxation of a strained layer in VASP, 2 runs (32 atoms): 1,260 to 1,405 s each on 16 vCPUs (AMD EPYC, Intel Xeon).", "r²SCAN and HSE06 levels of a strained layer in VASP, 2 runs (32 atoms): 1,510 to 2,213 s each on 16 vCPUs (AMD EPYC).", "r²SCAN levels of a strained layer, without and with spin–orbit coupling, in VASP, 2 runs (32 atoms): 656 to 894 s each on 16 vCPUs (AMD EPYC, Intel Xeon).", "r²SCAN relaxation of the superlattice in VASP, 2 runs (96 atoms): 933 to 2,360 s each on 60 vCPUs (AMD EPYC, Intel Xeon)."]}